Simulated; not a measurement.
{"step": "SiH2Cl2* → SiH2Cl* + Cl*", "covered_by": "Cl*, 10 in the cell, or 8.7 a nm²", "face": "NiSi₂(111)", "about": "Part of a network of reactions for the thermal atomic layer deposition of NiSi2 on itself. The slab was cut from the crystal at rev-vdW-DF2's lattice (a = 5.437 Å), and is 10.9 Å thick, with its lowest 50% of atoms held and Si outermost. In rev-vdW-DF2 it had the lowest surface energy of 18 endings of 9 low-index faces that aren't polar, each in its smallest cell, at chemical potentials midway between those of the film's equilibria with its two neighbouring solids. In rev-vdW-DF2's tests of this slab with Cl, CO and an adatom, a finer k-mesh than the energies' moved an energy of adsorption by up to 0.02 eV (2.5%), a wider cell (where the site was the same) by 0.009 eV (1.1%), and more held layers by 0.01 eV (1.2%), where the percentages are of those energies' mean size.", "method": "Plane-wave PAW DFT in our DFT code. rev-vdW-DF2 made the structures and vibrations, from starts that learned potentials proposed, and r²SCAN+rVV10, optB88-vdW and RPBE are single points on those structures. optB88-vdW is close kin to rev-vdW-DF2, so their agreement shows little. RPBE has no dispersion, so it binds large fragments too weakly, to the slab and to each other. A star marks what is adsorbed. Energies are electronic, with no zero-point energy unless they say so. PET-MAD ran with D3 dispersion. The slab is Ni36Si72, with its lowest 54 atoms held, in a cell of 1.15 nm² by 32.5 Å, with a dipole correction. Its k-mesh is 2×2 shifted for structures and 3×3 shifted for energies, which are extrapolated from a Gaussian smearing of 0.2 eV. Each energy had a search for lower electronic states. rev-vdW-DF2's also tested for a magnet, and the other methods have spin only where it found one. In a bond or a structure the slab's atoms are marked (s) and the layer's (l), and z is from the slab's highest atom under the layer alone. Atoms count as bonded within 1.22 times the sum of their covalent radii plus 0.1 Å, and hollows of different stacking aren't told apart. Wavenumbers are with the slab held still, so by the reduced mass the stretch of a bond to one of its atoms is too low, by up to about half where that atom is much the lighter. The layer is held still too, so the stretch of a heavy atom's bond to one of its light atoms can be several times too low. The layer's copies are spectators, and whatever the equation names is added to them. Every structure has that same count, which stay whole on the slab but are arranged anew, and its energy is taken against the layer alone, as its own search arranged it, which needn't be the lowest way. What is added can squeeze the spectators into the rest of a small cell, which can cost more than on a wide face at this coverage. Only a metal atom that is added, bare or in a complex, may bond to spectators, and not if one of its ligands is their like. Any other bond to one counts as another species, and so as another step. Whether such a layer would form, or last at a process's temperature, isn't tested here. Each reactant and product is at its lowest found, in a cell of its own with the whole layer. But SiH2Cl2* was sought by landing the free molecule, so a lower form may lie behind a barrier. A path may pass through such a form, and the values still count from the given one.", "the_layer_alone_in_rev-vdW-DF2": {"copies_by_their_bonds": {"Cl to 1 Si": 9, "Cl to 1 Ni and 1 Si": 1}, "it_rebuilds_the_face": "It moves atoms of the slab by up to about 1.0 Å."}, "search": "The learned potential PET-MAD began 18 scans and 40 guesses with the bonds half made, tried tops in 112 further arrangements of the spectators, and refined the lowest. DFT tried 2 of its lowest paths, and a lower one may exist. Moves between sites, of the spectators too, are taken to be faster than the step.", "known_errors": ["Against 15 barriers of small molecules on Ru, Rh, Ir and NiAl, derived from measurements (three are those of functionals that match molecular beams, one of them RPBE), the mean absolute error was 0.41 eV (46% of the mean size) in rev-vdW-DF2, 0.50 (55%) in r²SCAN+rVV10, 0.35 (39%) in optB88-vdW and 0.16 (18%) in RPBE. On average rev-vdW-DF2 put the 7 from the gas 0.56 eV (77%) too low, the 5 splittings on the surface 0.29 eV (31%) too low and the 3 recombinations 0.28 eV (22%) too high. In rev-vdW-DF2, 29 differences between them of over 0.2 eV (0.87 on average) were 58% off, and 86% had the right sign. So rev-vdW-DF2 missed our pass mark (0.2 eV and 25%, with differences under 50% off and 85% right in sign). RPBE met it. Trends between faces are barely tested. No measured case had a halogen, a precursor or a large ligand, or was on Mo or a silicide.", "That check is of clean faces. Among spectators only two values were checked, water's binding among O on Ru and CO's barrier to burning among O on Rh (with 0.44 of a layer, against the measured 0.5), and the mean absolute error was 0.18 eV (20% of the mean size) in rev-vdW-DF2, 0.33 (37%) in r²SCAN+rVV10, 0.18 (21%) in optB88-vdW and 0.27 (30%) in RPBE. These are too few for a pass.", "A lower arrangement may exist. A fragment that is no step's reactant has seldom had such a start.", "Of 161 random states and tops on covered faces, a search twice as long from another seed found one lower by over 0.1 eV for 29 (18%), by 1.12 eV at most, and only a higher one for 25. It found one for 1 of the 2 that had none.", "In 14 random cases with no spin in the narrower cells, VASP's r²SCAN+rVV10 gave the saddles' heights over their two ends within 0.008 eV of this program's on average (1.0% of their mean size), and 0.04 eV at worst."], "outcome": "The top is a saddle that was converged on DFT's forces, with a negative curvature along its mode. DFT relaxations from its two sides gave the structures before and after it. Those could stop at 0.05 eV/Å, so either may be a shelf and no true minimum.", "top_above_the_reactants_eV": {"covered": {"r²SCAN+rVV10": 3.36, "optB88-vdW": 3.16, "RPBE": 4.53}, "clean": {"rev-vdW-DF2": 0.58, "r²SCAN+rVV10": 0.68, "optB88-vdW": 0.6, "RPBE": 0.85}}, "top_above_the_free_molecule_eV": {"covered": {"r²SCAN+rVV10": 3.1, "optB88-vdW": 2.79, "RPBE": 4.68, "signs": "agree"}, "clean": {"rev-vdW-DF2": 0.22, "r²SCAN+rVV10": 0.31, "optB88-vdW": 0.15, "RPBE": 1.04}}, "top_above_the_products_eV": {"covered": {"r²SCAN+rVV10": 1.53, "optB88-vdW": 1.42, "RPBE": 1.24}, "clean": {"rev-vdW-DF2": 1.45, "r²SCAN+rVV10": 1.69, "optB88-vdW": 1.45, "RPBE": 1.58}}, "reaction_energy_eV": {"covered": {"rev-vdW-DF2": 1.7, "r²SCAN+rVV10": 1.83, "optB88-vdW": 1.73, "RPBE": 3.29, "range": "1.59 eV, 74% of their mean size (0.13 eV without RPBE)", "signs": "agree"}, "clean": {"rev-vdW-DF2": -0.87, "r²SCAN+rVV10": -1.01, "optB88-vdW": -0.86, "RPBE": -0.74}}, "rise_of_the_top_from_the_clean_face_eV": {"r²SCAN+rVV10": 2.79, "optB88-vdW": 2.64, "RPBE": 3.65, "signs": "agree"}, "rates": {"about": "By transition-state theory, at kT/h over the highest in free energy of the top and the two sides, with no tunnelling, diffusion or count of equivalent paths. Where two fragments meet, a constant is per site, and is to be multiplied by both coverages. The adsorbate's atoms vibrate harmonically on a rigid slab, with imaginary modes and those under 50 cm⁻¹ raised to that, which understates the entropy of what is loosely bound. They leave out the layer's own vibrations and the entropy of its arrangements.", "°C": [200, 300, 400], "forward": {"rev-vdW-DF2_zero_point_change_to_the_top_eV": -0.02, "rev-vdW-DF2_prefactor_over_the_top_at_300_°C_per_s": "1.8e+11", "log10_rate_constant_per_s": {"rev-vdW-DF2": [-21.1, -15.5, -11.5], "r²SCAN+rVV10": [-24.2, -18.0, -13.7], "optB88-vdW": [-22.1, -16.3, -12.2], "RPBE": [-36.7, -28.4, -22.5], "range": [15.6, 12.9, 11.0], "range_without_RPBE": [3.1, 2.5, 2.2]}}, "backward": {"rev-vdW-DF2_zero_point_change_to_the_top_eV": -0.02, "rev-vdW-DF2_prefactor_over_the_top_at_300_°C_per_s": "4.9e+12", "log10_rate_constant_per_s": {"rev-vdW-DF2": [-1.7, 0.8, 2.6], "r²SCAN+rVV10": [-3.4, -0.6, 1.4], "optB88-vdW": [-2.3, 0.4, 2.2], "RPBE": [-0.3, 2.0, 3.6], "range": [3.1, 2.6, 2.2], "range_without_RPBE": [1.7, 1.4, 1.2]}}, "from_the_gas": {"about": "Of an ideal gas that is trapped at every collision, and then either leaves or takes this step, on 15 sites a nm². It assumes a free way to where the path begins, which may be a ready hole in the layer, so the real chance may be orders of magnitude lower.", "collisions_per_site_and_s_at_10_Pa": [8000.0, 7300.0, 6700.0], "log10_chance_per_collision_if_the_way_in_is_free": {"rev-vdW-DF2": [-34.7, -29.3, -25.5], "r²SCAN+rVV10": [-37.8, -31.8, -27.6], "optB88-vdW": [-34.5, -29.1, -25.3], "RPBE": [-54.6, -45.7, -39.5], "range": [20.1, 16.6, 14.2], "range_without_RPBE": [3.3, 2.7, 2.3]}}}, "in_rev-vdW-DF2": {"apart": {"SiH2Cl2*": "it lies clear of the slab", "Cl*": "Cl to 1 Si", "SiH2Cl*": "Si to 1 Si"}, "along_the_path": {"before": {"eV_against_the_top_on_the_structures_mesh": -2.27, "parting_Cl1–Si2_Å": 2.06, "bonded": "it lies clear of the slab"}, "top": {"eV_against_the_top_on_the_structures_mesh": 0.0, "parting_Cl1–Si2_Å": 2.62, "bonded": "Cl to 1 Si; Si to 1 Si"}, "after": {"eV_against_the_top_on_the_structures_mesh": -0.66, "parting_Cl1–Si2_Å": 3.72, "bonded": "Cl to 1 Si; Si to 1 Si"}}, "at_the_top": {"bonds_to_the_slab_Å": {"Cl1–Si(s)": [2.24], "Si2–Si(s)": [2.76]}, "own_bonds_Å": {"Cl1–Si2": 2.62, "Si2–H3": 1.47, "Si2–H4": 1.47, "Si2–Cl5": 2.06}, "bader_charge_e": -0.16, "bader_charges_e": {"Cl1": -0.65, "Si2": 2.34, "H3": -0.57, "H4": -0.56, "Cl5": -0.72}, "work_function_eV": {"the_layer_alone": 5.73, "with_it": 5.34}, "wavenumbers_cm-1": "210i 36 76 95 122 156 209 263 489 567 630 735 757 2176 2270", "to_the_nearest_spectators_Å": ["H3–Cl(l) 2.59", "H4–Cl(l) 2.94", "Cl1–Cl(l) 2.97"], "structure_Å": "Cl1 0.00 0.00 2.05; Si2 -2.02 -1.65 1.93; H3 -2.75 -0.44 1.54; H4 -0.99 -2.66 1.63; Cl5 -2.56 -1.96 3.89; Si(s) -0.39 0.56 -0.08; Si(s) -2.77 -2.26 -0.66; Cl(l) -4.99 0.84 1.42; Cl(l) -1.38 -5.57 1.42; Cl(l) -1.96 1.80 0.72"}}, "notes": ["The two faces' tops are bound in unlike ways, so their difference includes a change of path.", "In RPBE the reactant lies above the free molecule at this structure, so barriers and rates from that state mean little there."], "notes_on_the_results": {"doubts": ["SiH2Cl2*, with the layer, moves an atom of the slab by about 1.09 Å, so it doesn't simply lie on the face as that was cut.", "Cl*, with the layer, moves an atom of the slab by about 1.06 Å, so it doesn't simply lie on the face as that was cut.", "SiH2Cl*, with the layer, moves an atom of the slab by about 1.09 Å, so it doesn't simply lie on the face as that was cut.", "The top, with the layer, moves an atom of the slab by about 1.07 Å, so it doesn't simply lie on the face as that was cut."]}, "run_times": ["a search for a fragment's layers with the learned potential PET-MAD (126 atoms): 3,204 s on 16 vCPUs (AMD EPYC).", "anneals by molecular dynamics, and relaxations with a learned potential, and not DFT (118 atoms): 46 s on one shared H100.", "relaxations with a learned potential, and not DFT (118 atoms): 1 s on one shared H100.", "rev-vdW-DF2 relaxation of a slab in our DFT code, 3 runs (118 atoms): 81 to 282 s each on 16 vCPUs (AMD EPYC, Intel Xeon).", "rev-vdW-DF2 single point on a slab in our DFT code, with a search for lower electronic states, 4 runs (118 to 123 atoms): 31 to 1,205 s each on 16 vCPUs (AMD EPYC, Intel Xeon).", "a search for a fragment's poses with the learned potential PET-MAD (113 atoms): 754 s on 16 vCPUs (AMD EPYC).", "a search for a step's saddles with the learned potential PET-MAD, 2 runs (113 to 123 atoms): 2,243 to 2,976 s each on 16 vCPUs (AMD EPYC).", "a search for a fragment's poses among spectators with the learned potential PET-MAD (123 atoms): 977 s on 16 vCPUs (Intel Xeon).", "rev-vdW-DF2 search for a saddle and its ends in our DFT code, with the learned potential PET-MAD choosing the steps (123 atoms): 1,313 s on 16 vCPUs (AMD EPYC).", "r²SCAN+rVV10 single point on a slab in our DFT code, with a search for lower electronic states, 2 runs (118 to 123 atoms): 172 to 223 s each on 16 vCPUs (AMD EPYC).", "optB88-vdW single point on a slab in our DFT code, with a search for lower electronic states, 2 runs (118 to 123 atoms): 60 to 93 s each on 16 vCPUs (AMD EPYC, Intel Xeon).", "RPBE single point on a slab in our DFT code, with a search for lower electronic states, 2 runs (118 to 123 atoms): 49 to 158 s each on 16 vCPUs (AMD EPYC, Intel Xeon).", "rev-vdW-DF2 force constants of an adsorbate by finite differences in our DFT code (123 atoms): 496 s on 16 vCPUs (AMD EPYC)."]}